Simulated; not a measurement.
{"material": "amorphous HfO₂ on 3C-SiC", "family": "amorphous insulators on silicon, germanium and other cubic channels", "design": {"channel": "3C-SiC", "host": "Hf", "guest": "Hf", "share": 0.1, "nitrogen": 0}, "what": "one periodic stack of amorphous HfO₂ and 3C-SiC(001), with two interfaces", "formula": "Hf26C60O72Si70", "method": "A stack is periodic, with two abrupt interfaces on 3C-SiC(001), and has no native oxide, interlayer, hydrogen or fixed charge. Both of the channel's faces end in Si. The insulator has just enough extra anions to take the electrons of the faces' cut bonds. The insulator was melted and quenched between the faces by the learned potential PET-MAD, with every mass set to 25 u, under restraints that keep the channel whole, its back bonds free of anions, the anions apart and the film unpolarised. Then r²SCAN relaxed it for up to about eight steps at one k-point, with the channel's inner planes held, and lined up the two sides by the potentials at their atoms. The insulator's edges are medians over 6 cells of the glass alone, which PET-MAD quenched and r²SCAN relaxed. They are from PBE0 with 1/ε∞ of exact exchange, in one snapshot of PET-MAD's zero-point and 300 K vibrations. The channel's edges are HSE06's at r²SCAN's lattice, with the valence edge raised as spin–orbit coupling raises r²SCAN's. The code is our DFT code, but for the channel's lattice and spin–orbit shift and the glass's ε∞, which are VASP's.", "check_against_measurements": {"summary": "This method failed its check, against internal photoemission from one group on 12 channels and photoemission from seven groups on silicon. Between channels, a change in the insulator's conduction edge over the channel's valence edge was 0.68 eV off (root mean square), where 0.5 was allowed and predicting no change gives 0.70. A change of insulator was 0.69 eV off for electrons, against 0.64, and 0.87 for holes, against 0.92. Without silica, both were about twice as far off as predicting no change. Against internal photoemission, the conduction edges of insulators other than silica lay 0.5 eV too low on silicon, on average, and 0.5 eV too high on germanium. Barriers for holes were 0.7 eV too high on average, and Al₂O₃'s and HfO₂'s on silicon 0.9 to 2.3 eV too high. Nine of the alloy channels weren't compared, SiGe among them. The channel's gap, which the barrier for electrons subtracts, is unchecked, as are the density, the permittivity and the bonds.", "properties": {}}, "caveats": ["The potential feels no long-range field, and it sets where the ions near the interface end up, and so the interface's dipole. Melting eight pairs again in r²SCAN moved their mean barriers by up to 0.7 eV, and the standard errors leave that out.", "A stack has a gap if r²SCAN gives it over 0.3 eV at its one k-point. The others are averaged in, and the mean is unsound if they are the majority.", "By our own rule, a cell is partly crystallised if its cations' strongest Bragg peak is over half a perfect crystal's. Glassy ones have 0.15 to 0.4 of it, and some lie between.", "The hybrid's gaps of these glasses can miss those of real films by about 2 eV either way. Silica's is 9.9 eV against a measured 8.9 (Afanas'ev and Stesmans, 2000)."], "this_stack": {"electron_barrier_ev": 2.602, "hole_barrier_ev": 1.41, "r2scan_gap_at_one_k_point_ev": 2.64}, "mean_of_all_stacks": {"electron_barrier_ev": 2.367, "hole_barrier_ev": 1.643, "percent_with_a_gap": 100.0}, "partly_crystallised": false, "strongest_bragg_peak_of_the_cations": 0.379, "mean_atom_of_the_channel_faces": {"bonds_to_insulator_anions": 2.0, "bonds_to_insulator_cations": 0.0, "bonds_along_the_face": 0.0, "share_with_under_four_bonds": 0.0}, "largest_force_left_ev_angstrom": 0.221, "quench_ps": 13.8, "structure_from_learned_potential": {"lattice_angstrom": [[8.708, 4.354, 0.0], [-4.354, 8.708, 0.0], [0.0, 0.0, 30.089]], "sites_fractional": [["Si", 0.9643, 0.9915, 0.4379], ["Si", 0.3301, 0.095, 0.4411], ["Si", 0.17, 0.3895, 0.4384], ["Si", 0.5262, 0.5191, 0.4409], ["Si", 0.3945, 0.8022, 0.4318], ["Si", 0.6796, 0.8951, 0.4307], ["Si", 0.6071, 0.2058, 0.4313], ["Si", 0.8869, 0.2969, 0.4304], ["Si", 0.8161, 0.6048, 0.4289], ["Si", 0.0973, 0.6961, 0.4293], ["C", 0.2471, 0.2435, 0.4045], ["C", 0.35, 0.9528, 0.3978], ["C", 0.4495, 0.6486, 0.4], ["C", 0.5494, 0.3606, 0.4006], ["C", 0.6457, 0.0505, 0.3962], ["C", 0.749, 0.7523, 0.3959], ["C", 0.8509, 0.4498, 0.395], ["C", 0.9423, 0.1424, 0.3988], ["C", 0.043, 0.8533, 0.3991], ["C", 0.1495, 0.543, 0.398], ["Si", 0.0995, 0.1946, 0.3641], ["Si", 0.1974, 0.9037, 0.3625], ["Si", 0.301, 0.596, 0.3626], ["Si", 0.3972, 0.3024, 0.3647], ["Si", 0.4972, 0.0005, 0.3606], ["Si", 0.598, 0.6987, 0.3611], ["Si", 0.6976, 0.4023, 0.3612], ["Si", 0.7971, 0.0976, 0.3607], ["Si", 0.8985, 0.8019, 0.3605], ["Si", 0.001, 0.4982, 0.3602], ["C", 0.15, 0.05, 0.3256], ["C", 0.45, 0.15, 0.3256], ["C", 0.35, 0.45, 0.3256], ["C", 0.65, 0.55, 0.3256], ["C", 0.55, 0.85, 0.3256], ["C", 0.85, 0.95, 0.3256], ["C", 0.75, 0.25, 0.3256], ["C", 0.05, 0.35, 0.3256], ["C", 0.95, 0.65, 0.3256], ["C", 0.25, 0.75, 0.3256], ["Si", 0.0, 0.0, 0.2894], ["Si", 0.3, 0.1, 0.2894], ["Si", 0.2, 0.4, 0.2894], ["Si", 0.5, 0.5, 0.2894], ["Si", 0.4, 0.8, 0.2894], ["Si", 0.7, 0.9, 0.2894], ["Si", 0.6, 0.2, 0.2894], ["Si", 0.9, 0.3, 0.2894], ["Si", 0.8, 0.6, 0.2894], ["Si", 0.1, 0.7, 0.2894], ["C", 0.25, 0.25, 0.2532], ["C", 0.35, 0.95, 0.2532], ["C", 0.45, 0.65, 0.2532], ["C", 0.55, 0.35, 0.2532], ["C", 0.65, 0.05, 0.2532], ["C", 0.75, 0.75, 0.2532], ["C", 0.85, 0.45, 0.2532], ["C", 0.95, 0.15, 0.2532], ["C", 0.05, 0.85, 0.2532], ["C", 0.15, 0.55, 0.2532], ["Si", 0.1, 0.2, 0.2171], ["Si", 0.2, 0.9, 0.2171], ["Si", 0.3, 0.6, 0.2171], ["Si", 0.4, 0.3, 0.2171], ["Si", 0.5, 1.0, 0.2171], ["Si", 0.6, 0.7, 0.2171], ["Si", 0.7, 0.4, 0.2171], ["Si", 0.8, 0.1, 0.2171], ["Si", 0.9, 0.8, 0.2171], ["Si", 1.0, 0.5, 0.2171], ["C", 0.15, 0.05, 0.1809], ["C", 0.45, 0.15, 0.1809], ["C", 0.35, 0.45, 0.1809], ["C", 0.65, 0.55, 0.1809], ["C", 0.55, 0.85, 0.1809], ["C", 0.85, 0.95, 0.1809], ["C", 0.75, 0.25, 0.1809], ["C", 0.05, 0.35, 0.1809], ["C", 0.95, 0.65, 0.1809], ["C", 0.25, 0.75, 0.1809], ["Si", 0.0, 0.0, 0.1447], ["Si", 0.3, 0.1, 0.1447], ["Si", 0.2, 0.4, 0.1447], ["Si", 0.5, 0.5, 0.1447], ["Si", 0.4, 0.8, 0.1447], ["Si", 0.7, 0.9, 0.1447], ["Si", 0.6, 0.2, 0.1447], ["Si", 0.9, 0.3, 0.1447], ["Si", 0.8, 0.6, 0.1447], ["Si", 0.1, 0.7, 0.1447], ["C", 0.25, 0.25, 0.1085], ["C", 0.35, 0.95, 0.1085], ["C", 0.45, 0.65, 0.1085], ["C", 0.55, 0.35, 0.1085], ["C", 0.65, 0.05, 0.1085], ["C", 0.75, 0.75, 0.1085], ["C", 0.85, 0.45, 0.1085], ["C", 0.95, 0.15, 0.1085], ["C", 0.05, 0.85, 0.1085], ["C", 0.15, 0.55, 0.1085], ["Si", 0.0989, 0.2002, 0.0733], ["Si", 0.2022, 0.901, 0.0713], ["Si", 0.3018, 0.6053, 0.0714], ["Si", 0.3982, 0.3031, 0.0739], ["Si", 0.5016, 0.0027, 0.072], ["Si", 0.5982, 0.7025, 0.0715], ["Si", 0.698, 0.3966, 0.0723], ["Si", 0.7991, 0.0951, 0.0721], ["Si", 0.9015, 0.7965, 0.0731], ["Si", 0.0012, 0.498, 0.0732], ["C", 0.1473, 0.0535, 0.0368], ["C", 0.4461, 0.1561, 0.0378], ["C", 0.3469, 0.4517, 0.0374], ["C", 0.6445, 0.5493, 0.0358], ["C", 0.5555, 0.8572, 0.0334], ["C", 0.8532, 0.9436, 0.036], ["C", 0.7471, 0.2408, 0.0349], ["C", 0.0486, 0.3484, 0.0368], ["C", 0.9522, 0.6461, 0.0369], ["C", 0.2591, 0.7548, 0.0319], ["Si", 0.0014, 0.9974, 0.0008], ["Si", 0.2931, 0.1169, 0.0026], ["Si", 0.1963, 0.4061, 0.0019], ["Si", 0.4923, 0.49, 0.9998], ["Si", 0.4069, 0.837, 0.9925], ["Si", 0.7179, 0.8767, 0.9987], ["Si", 0.5869, 0.2091, 0.9998], ["Si", 0.9012, 0.2903, 0.0017], ["Si", 0.8053, 0.5781, 0.0036], ["Si", 0.1013, 0.7012, 0.0007], ["Hf", 0.4596, 0.4835, 0.8918], ["O", 0.8109, 0.8297, 0.8665], ["O", 0.8802, 0.6277, 0.7729], ["O", 0.3398, 0.8737, 0.7958], ["Hf", 0.4176, 0.3819, 0.6484], ["O", 0.4245, 0.2807, 0.7928], ["Hf", 0.67, 0.7857, 0.91], ["O", 0.1435, 0.4711, 0.7801], ["O", 0.7034, 0.2227, 0.7435], ["Hf", 0.3442, 0.0863, 0.7981], ["O", 0.717, 0.6151, 0.6088], ["O", 0.0234, 0.7449, 0.6201], ["O", 0.748, 0.2511, 0.458], ["O", 0.7019, 0.1217, 0.5434], ["O", 0.3531, 0.1031, 0.8634], ["O", 0.3635, 0.0489, 0.7187], ["O", 0.6402, 0.7671, 0.7868], ["Hf", 0.5811, 0.7405, 0.6398], ["O", 0.1699, 0.2558, 0.5582], ["Hf", 0.1957, 0.4538, 0.5475], ["O", 0.4197, 0.5412, 0.9539], ["O", 0.2265, 0.9329, 0.5793], ["O", 0.5198, 0.3982, 0.5871], ["O", 0.5674, 0.2476, 0.6694], ["Hf", 0.1662, 0.8745, 0.5175], ["O", 0.2396, 0.7543, 0.4575], ["O", 0.1726, 0.1488, 0.7705], ["O", 0.2214, 0.6833, 0.5425], ["Hf", 0.9493, 0.4323, 0.7661], ["O", 0.727, 0.9451, 0.9503], ["O", 0.4693, 0.5374, 0.4915], ["O", 0.2439, 0.4331, 0.4829], ["O", 0.1486, 0.8012, 0.7259], ["O", 0.7945, 0.4681, 0.7149], ["O", 0.0092, 0.5016, 0.5584], ["O", 0.2908, 0.0095, 0.4852], ["Hf", 0.8014, 0.2824, 0.6841], ["Hf", 0.2329, 0.7189, 0.6085], ["O", 0.9964, 0.2947, 0.7124], ["Hf", 0.9601, 0.7945, 0.7474], ["O", 0.5608, 0.0487, 0.7811], ["Hf", 0.6997, 0.3038, 0.5725], ["Hf", 0.9014, 0.9317, 0.6481], ["O", 0.7003, 0.1194, 0.8506], ["O", 0.4155, 0.6555, 0.755], ["O", 0.5667, 0.3589, 0.9775], ["O", 0.9518, 0.036, 0.5878], ["O", 0.356, 0.5585, 0.8396], ["Hf", 0.5827, 0.0742, 0.7126], ["Hf", 0.732, 0.9382, 0.8178], ["O", 0.3316, 0.9799, 0.9741], ["Hf", 0.1827, 0.1931, 0.7067], ["O", 0.1432, 0.5502, 0.9758], ["Hf", 0.5333, 0.1032, 0.8912], ["Hf", 0.5876, 0.5974, 0.5436], ["Hf", 0.3462, 0.8328, 0.7228], ["O", 0.3526, 0.7769, 0.6589], ["Hf", 0.3423, 0.4585, 0.7722], ["O", 0.2793, 0.2211, 0.6424], ["O", 0.0483, 0.8484, 0.9757], ["O", 0.0195, 0.3413, 0.4589], ["O", 0.5661, 0.8676, 0.6983], ["O", 0.4667, 0.7102, 0.5859], ["O", 0.0371, 0.0154, 0.4844], ["O", 0.0759, 0.0548, 0.6658], ["O", 0.4853, 0.7872, 0.9485], ["O", 0.7586, 0.713, 0.9737], ["Hf", 0.468, 0.7334, 0.8212], ["O", 0.9528, 0.1459, 0.9758], ["O", 0.8453, 0.7885, 0.6946], ["O", 0.2492, 0.2624, 0.9755], ["O", 0.7474, 0.4655, 0.538], ["O", 0.5852, 0.4772, 0.7817], ["O", 0.313, 0.3742, 0.7104], ["O", 0.8362, 0.3533, 0.8116], ["O", 0.2697, 0.5106, 0.6124], ["O", 0.6835, 0.5617, 0.4571], ["O", 0.8898, 0.9539, 0.7784], ["O", 0.5461, 0.3116, 0.8749], ["O", 0.549, 0.5706, 0.6795], ["O", 0.853, 0.4373, 0.9761], ["O", 0.7215, 0.7507, 0.5319], ["O", 0.7406, 0.8817, 0.6077], ["O", 0.5916, 0.6223, 0.875], ["O", 0.8095, 0.9424, 0.4622], ["Hf", 0.8889, 0.6526, 0.5726], ["O", 0.5573, 0.1235, 0.9554], ["O", 0.5393, 0.8469, 0.4583], ["Hf", 0.6578, 0.6071, 0.7385], ["Hf", 0.647, 0.2781, 0.8047], ["O", 0.5467, 0.8934, 0.8649], ["O", 0.9571, 0.6489, 0.4568], ["O", 0.7779, 0.0679, 0.6794], ["Hf", 0.8055, 0.9481, 0.5444], ["Hf", 0.1464, 0.1109, 0.6009], ["O", 0.8301, 0.3113, 0.6208], ["O", 0.9729, 0.8139, 0.5357], ["O", 0.4744, 0.1632, 0.4602]]}, "structure_after_r2scan": {"lattice_angstrom": [[8.708, 4.354, 0.0], [-4.354, 8.708, 0.0], [0.0, 0.0, 30.089]], "sites_fractional": [["Si", 0.9703, 0.9879, 0.4373], ["Si", 0.3303, 0.0964, 0.4399], ["Si", 0.1764, 0.3907, 0.4351], ["Si", 0.5224, 0.5102, 0.4449], ["Si", 0.3946, 0.8017, 0.4315], ["Si", 0.68, 0.8951, 0.4305], ["Si", 0.6094, 0.2043, 0.4313], ["Si", 0.8927, 0.2982, 0.4314], ["Si", 0.8155, 0.6052, 0.4292], ["Si", 0.099, 0.698, 0.4299], ["C", 0.2487, 0.2422, 0.4026], ["C", 0.3505, 0.9523, 0.3974], ["C", 0.4494, 0.6441, 0.402], ["C", 0.5507, 0.3596, 0.4014], ["C", 0.6467, 0.0505, 0.396], ["C", 0.7486, 0.7512, 0.396], ["C", 0.8512, 0.4497, 0.3958], ["C", 0.9464, 0.1429, 0.3995], ["C", 0.0454, 0.853, 0.3984], ["C", 0.1486, 0.5451, 0.3973], ["Si", 0.1004, 0.1948, 0.3637], ["Si", 0.1984, 0.9035, 0.3623], ["Si", 0.3011, 0.5957, 0.363], ["Si", 0.3987, 0.3018, 0.3646], ["Si", 0.4979, 0.0008, 0.3606], ["Si", 0.5975, 0.6971, 0.362], ["Si", 0.698, 0.4026, 0.3619], ["Si", 0.7989, 0.0977, 0.3612], ["Si", 0.8987, 0.8017, 0.3607], ["Si", 0.0005, 0.4989, 0.3604], ["C", 0.15, 0.05, 0.3256], ["C", 0.45, 0.15, 0.3256], ["C", 0.35, 0.45, 0.3256], ["C", 0.65, 0.55, 0.3256], ["C", 0.55, 0.85, 0.3256], ["C", 0.85, 0.95, 0.3256], ["C", 0.75, 0.25, 0.3256], ["C", 0.05, 0.35, 0.3256], ["C", 0.95, 0.65, 0.3256], ["C", 0.25, 0.75, 0.3256], ["Si", 0.0, 0.0, 0.2894], ["Si", 0.3, 0.1, 0.2894], ["Si", 0.2, 0.4, 0.2894], ["Si", 0.5, 0.5, 0.2894], ["Si", 0.4, 0.8, 0.2894], ["Si", 0.7, 0.9, 0.2894], ["Si", 0.6, 0.2, 0.2894], ["Si", 0.9, 0.3, 0.2894], ["Si", 0.8, 0.6, 0.2894], ["Si", 0.1, 0.7, 0.2894], ["C", 0.25, 0.25, 0.2532], ["C", 0.35, 0.95, 0.2532], ["C", 0.45, 0.65, 0.2532], ["C", 0.55, 0.35, 0.2532], ["C", 0.65, 0.05, 0.2532], ["C", 0.75, 0.75, 0.2532], ["C", 0.85, 0.45, 0.2532], ["C", 0.95, 0.15, 0.2532], ["C", 0.05, 0.85, 0.2532], ["C", 0.15, 0.55, 0.2532], ["Si", 0.1, 0.2, 0.2171], ["Si", 0.2, 0.9, 0.2171], ["Si", 0.3, 0.6, 0.2171], ["Si", 0.4, 0.3, 0.2171], ["Si", 0.5, 1.0, 0.2171], ["Si", 0.6, 0.7, 0.2171], ["Si", 0.7, 0.4, 0.2171], ["Si", 0.8, 0.1, 0.2171], ["Si", 0.9, 0.8, 0.2171], ["Si", 1.0, 0.5, 0.2171], ["C", 0.15, 0.05, 0.1809], ["C", 0.45, 0.15, 0.1809], ["C", 0.35, 0.45, 0.1809], ["C", 0.65, 0.55, 0.1809], ["C", 0.55, 0.85, 0.1809], ["C", 0.85, 0.95, 0.1809], ["C", 0.75, 0.25, 0.1809], ["C", 0.05, 0.35, 0.1809], ["C", 0.95, 0.65, 0.1809], ["C", 0.25, 0.75, 0.1809], ["Si", 0.0, 0.0, 0.1447], ["Si", 0.3, 0.1, 0.1447], ["Si", 0.2, 0.4, 0.1447], ["Si", 0.5, 0.5, 0.1447], ["Si", 0.4, 0.8, 0.1447], ["Si", 0.7, 0.9, 0.1447], ["Si", 0.6, 0.2, 0.1447], ["Si", 0.9, 0.3, 0.1447], ["Si", 0.8, 0.6, 0.1447], ["Si", 0.1, 0.7, 0.1447], ["C", 0.25, 0.25, 0.1085], ["C", 0.35, 0.95, 0.1085], ["C", 0.45, 0.65, 0.1085], ["C", 0.55, 0.35, 0.1085], ["C", 0.65, 0.05, 0.1085], ["C", 0.75, 0.75, 0.1085], ["C", 0.85, 0.45, 0.1085], ["C", 0.95, 0.15, 0.1085], ["C", 0.05, 0.85, 0.1085], ["C", 0.15, 0.55, 0.1085], ["Si", 0.0994, 0.2, 0.0729], ["Si", 0.2037, 0.9005, 0.0706], ["Si", 0.3023, 0.6055, 0.0707], ["Si", 0.3986, 0.3036, 0.0732], ["Si", 0.5015, 0.0029, 0.0717], ["Si", 0.599, 0.7034, 0.0711], ["Si", 0.6975, 0.3973, 0.0722], ["Si", 0.7994, 0.0958, 0.0721], ["Si", 0.9015, 0.7975, 0.0728], ["Si", 0.0021, 0.4982, 0.0732], ["C", 0.1486, 0.0536, 0.0365], ["C", 0.4466, 0.1562, 0.0376], ["C", 0.349, 0.4529, 0.0363], ["C", 0.6455, 0.5496, 0.0356], ["C", 0.5581, 0.8592, 0.0329], ["C", 0.8533, 0.9454, 0.0358], ["C", 0.7477, 0.2427, 0.0354], ["C", 0.0496, 0.3491, 0.0368], ["C", 0.9547, 0.6466, 0.0374], ["C", 0.2619, 0.755, 0.0314], ["Si", 0.0021, 0.9981, 0.0008], ["Si", 0.2945, 0.116, 0.002], ["Si", 0.1973, 0.4061, 0.0016], ["Si", 0.4948, 0.492, 0.9983], ["Si", 0.4176, 0.839, 0.9895], ["Si", 0.7185, 0.8822, 0.9972], ["Si", 0.5891, 0.2088, 0.0006], ["Si", 0.9018, 0.2915, 0.002], ["Si", 0.8081, 0.5792, 0.0047], ["Si", 0.1041, 0.7017, 0.0008], ["Hf", 0.5134, 0.4679, 0.8929], ["O", 0.874, 0.818, 0.8711], ["O", 0.9634, 0.6233, 0.766], ["O", 0.4261, 0.8617, 0.7922], ["Hf", 0.5148, 0.3757, 0.6455], ["O", 0.5156, 0.2669, 0.7901], ["Hf", 0.7196, 0.778, 0.9092], ["O", 0.2272, 0.4611, 0.7753], ["O", 0.7994, 0.2069, 0.7422], ["Hf", 0.4334, 0.0742, 0.7944], ["O", 0.7966, 0.6115, 0.6006], ["O", 0.1212, 0.7325, 0.617], ["O", 0.7507, 0.2526, 0.4581], ["O", 0.7916, 0.1182, 0.5438], ["O", 0.4357, 0.0919, 0.8597], ["O", 0.4595, 0.0378, 0.7155], ["O", 0.72, 0.7488, 0.7885], ["Hf", 0.6693, 0.7358, 0.6363], ["O", 0.2904, 0.2523, 0.553], ["Hf", 0.3026, 0.4497, 0.5404], ["O", 0.4386, 0.5467, 0.9504], ["O", 0.3277, 0.9267, 0.5768], ["O", 0.615, 0.3804, 0.5851], ["O", 0.6613, 0.2412, 0.6696], ["Hf", 0.1966, 0.8752, 0.5243], ["O", 0.2415, 0.756, 0.4573], ["O", 0.2646, 0.1392, 0.7652], ["O", 0.289, 0.6883, 0.5396], ["Hf", 0.0325, 0.425, 0.7619], ["O", 0.7458, 0.9485, 0.9479], ["O", 0.4957, 0.5084, 0.5005], ["O", 0.2778, 0.4369, 0.4731], ["O", 0.2381, 0.8033, 0.7228], ["O", 0.8744, 0.457, 0.7118], ["O", 0.1115, 0.4739, 0.5575], ["O", 0.2819, 0.0173, 0.4839], ["Hf", 0.8886, 0.2738, 0.6799], ["Hf", 0.3363, 0.712, 0.6043], ["O", 0.0847, 0.2895, 0.7086], ["Hf", 0.0477, 0.7921, 0.7432], ["O", 0.6508, 0.0329, 0.7784], ["Hf", 0.7949, 0.3066, 0.5666], ["Hf", 0.9953, 0.9285, 0.6398], ["O", 0.774, 0.1087, 0.8501], ["O", 0.4995, 0.6404, 0.7521], ["O", 0.5647, 0.3562, 0.9768], ["O", 0.0686, 0.004, 0.575], ["O", 0.4318, 0.5377, 0.8362], ["Hf", 0.6788, 0.0606, 0.7104], ["Hf", 0.8084, 0.9228, 0.8188], ["O", 0.3348, 0.9799, 0.9736], ["Hf", 0.2719, 0.1894, 0.7019], ["O", 0.1457, 0.551, 0.9759], ["Hf", 0.6059, 0.0951, 0.8925], ["Hf", 0.668, 0.5987, 0.5373], ["Hf", 0.4366, 0.8237, 0.7202], ["O", 0.4492, 0.7806, 0.6557], ["Hf", 0.4273, 0.4433, 0.7693], ["O", 0.3801, 0.2113, 0.6392], ["O", 0.0489, 0.8485, 0.9761], ["O", 0.0301, 0.3422, 0.4586], ["O", 0.6658, 0.8487, 0.6984], ["O", 0.5492, 0.7011, 0.5835], ["O", 0.0319, 0.9873, 0.4872], ["O", 0.1628, 0.0605, 0.6578], ["O", 0.5086, 0.798, 0.947], ["O", 0.767, 0.7171, 0.9757], ["Hf", 0.5426, 0.7167, 0.8194], ["O", 0.9523, 0.1473, 0.9762], ["O", 0.9498, 0.7919, 0.6878], ["O", 0.2486, 0.2617, 0.9756], ["O", 0.8352, 0.4725, 0.5311], ["O", 0.6704, 0.4639, 0.7789], ["O", 0.4012, 0.3663, 0.7069], ["O", 0.9226, 0.3475, 0.8089], ["O", 0.3691, 0.5043, 0.6079], ["O", 0.6834, 0.5651, 0.4595], ["O", 0.9659, 0.9366, 0.779], ["O", 0.6161, 0.3026, 0.8787], ["O", 0.6369, 0.5624, 0.675], ["O", 0.8534, 0.439, 0.9767], ["O", 0.7401, 0.7758, 0.5213], ["O", 0.8276, 0.8774, 0.6037], ["O", 0.6473, 0.6079, 0.8791], ["O", 0.8131, 0.9474, 0.4591], ["Hf", 0.9922, 0.6188, 0.5765], ["O", 0.5728, 0.1181, 0.9569], ["O", 0.5385, 0.8488, 0.4574], ["Hf", 0.7393, 0.5973, 0.7366], ["Hf", 0.7369, 0.2648, 0.8022], ["O", 0.6131, 0.8805, 0.8615], ["O", 0.9567, 0.6505, 0.4554], ["O", 0.8707, 0.0616, 0.6737], ["Hf", 0.8663, 0.9317, 0.5356], ["Hf", 0.2541, 0.1074, 0.5957], ["O", 0.9188, 0.3177, 0.617], ["O", 0.0159, 0.7677, 0.5332], ["O", 0.4758, 0.1606, 0.4597]]}, "definitions": "The barrier for holes is the channel's valence edge less the insulator's, and that for electrons is the insulator's conduction edge less the channel's. By our own rule, the glass's valence edge passes over one filled level for every 20 anions, which in oxides usually puts it 0.2 to 0.7 eV under the highest, and with nitrogen can put it further. Its conduction edge passes over up to as many empty levels that are spread over fewer than ten atoms.", "run_times": ["r²SCAN and HSE06 on the channel's crystal in our DFT code (8 atoms): 9 s on 16 vCPUs (AMD EPYC).", "melt, quench and vibrations of the glass with PET-MAD, 6 runs (99 atoms): 858 to 1,550 s each on 4 vCPUs (AMD EPYC, Intel Xeon).", "r²SCAN relaxation of the glass in our DFT code, 6 runs (99 atoms): 121 to 575 s each on 16 vCPUs (AMD EPYC, Intel Xeon).", "levels of the glass in our DFT code, once with HSE06 and twice with dielectric-dependent PBE0, 6 runs (99 atoms): 457 to 883 s each on 16 vCPUs (AMD EPYC, Intel Xeon).", "melt and quench of the insulator on the channel with PET-MAD, 10 runs (228 atoms): 994 to 1,746 s each on 16 vCPUs (AMD EPYC).", "r²SCAN relaxation of the stack in our DFT code, 10 runs (228 atoms): 122 to 511 s each on 16 vCPUs (AMD EPYC, Intel Xeon)."]}